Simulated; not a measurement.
{"formula": "C11H14Cl3NO6", "space_group": "P2_1", "property": "refractive index and optical absorption", "method": {"name": "r²SCAN+rVV10 by independent particles, moved to HSE06's gap, without excitons, local fields, phonons or spin–orbit coupling", "program": "dft", "known_error": "In our tests on three crystals of molecules or rare-gas atoms the refractive index was 6 to 9% too high, partly because their relaxed cells are denser than the measured ones."}, "notes": ["The onsets rest on HSE06's gap, which is too narrow in such crystals, and leave out excitons, which lower a real edge and so take back much of that error, or reverse it. In our two tests, that gap lay 0.3 and 0.4 eV above the measured edge of absorption.", "Coordinates of k are in the reciprocal axes of the conventional cell.", "The remaining notes are on the crystal's structure and ground state.", "In a crystal of molecules, the gap in r²SCAN+rVV10 was typically 35 to 45% narrower than by G₀W₀ in our tests."], "structure": {"cell": {"a": 8.864, "b": 5.994, "c": 13.52, "beta": 98.94}, "sites": [["C", "2a", 0.0398, 0, 0.2651], ["C", "2a", 0.1401, 0.0712, 0.1896], ["C", "2a", 0.2152, 0.0232, 0.962], ["C", "2a", 0.2508, 0.5575, 0.534], ["C", "2a", 0.2491, 0.3234, 0.1028], ["C", "2a", 0.2788, 0.0845, 0.069], ["C", "2a", 0.4064, 0.4162, 0.149], ["C", "2a", 0.4176, 0.0807, 0.7065], ["C", "2a", 0.4245, 0.4809, 0.2588], ["C", "2a", 0.4523, 0.0606, 0.0911], ["C", "2a", 0.4674, 0.3258, 0.5783], ["H", "2a", 0.091, 0.0402, 0.9496], ["H", "2a", 0.1623, 0.4389, 0.547], ["H", "2a", 0.2135, 0.7264, 0.5476], ["H", "2a", 0.193, 0.4332, 0.0442], ["H", "2a", 0.2447, 0.851, 0.9479], ["H", "2a", 0.2621, 0.132, 0.9097], ["H", "2a", 0.2722, 0.542, 0.4568], ["H", "2a", 0.3291, 0.9596, 0.7168], ["H", "2a", 0.3365, 0.6062, 0.2645], ["H", "2a", 0.4003, 0.2304, 0.75], ["H", "2a", 0.4366, 0.5556, 0.1041], ["H", "2a", 0.4176, 0.8429, 0.3789], ["H", "2a", 0.4709, 0.3202, 0.4981], ["H", "2a", 0.4903, 0.2155, 0.3406], ["O", "2a", 0.1434, 0.292, 0.1736], ["O", "2a", 0.388, 0.518, 0.6019], ["O", "2a", 0.396, 0.1288, 0.6019], ["O", "2a", 0.3956, 0.2972, 0.3178], ["O", "2a", 0.4731, 0.4034, 0.9292], ["O", "2a", 0.484, 0.739, 0.8607], ["N", "2a", 0.2112, 0.9396, 0.1392], ["Cl", "2a", 0.0426, 0.7077, 0.2806], ["Cl", "2a", 0.1027, 0.1306, 0.3819], ["Cl", "2a", 0.1512, 0.5854, 0.7821]], "relaxed_in": "r²SCAN+rVV10", "starting_structure": "a measured one from the Crystallography Open Database"}, "values": {"refractive_index_at_long_wavelengths": 1.63, "electronic_permittivity": 2.64, "refractive_index_at_589_nm": 1.64, "refractive_index_at_589_nm_by_polarisation": {"at 36° from c": 1.62, "at 27° from a": 1.64, "along b": 1.67}, "birefringence_at_long_wavelengths": 0.053, "birefringence_at_589_nm": 0.056, "abbe_number": 55, "onset_of_direct_absorption_at_1_per_μm_eV": 5.55, "onset_above_band_gap_eV": 0.06, "onset_of_direct_absorption_at_10_per_μm_eV": 5.95, "direct_absorption_at_589_nm_per_μm": 0, "efficiency_of_an_ideal_solar_cell_0.5_μm_thick_by_direct_absorption_percent": 0.0}, "ground_state": {"method": "r²SCAN+rVV10", "program": "dft", "energy_above_hull_meV_per_atom": 318, "magnetic_order": "none"}, "notes_on_the_results": {"notes": ["Every transition is moved up by 1.30 eV, which makes the least direct gap 5.51 eV, as in HSE06. That is also its band gap, to within 0.02 eV.", "The transition across r²SCAN+rVV10's least direct gap, at the zone-boundary point k = (0.5, 0, 0), is forbidden or nearly so: its Kane energy 2|p|²/m is under 0.01 eV. The first transition at that point whose mean Kane energy is 1 eV or more lies 2.40 eV higher.", "The polarisations' onsets lie close together: their spread, from where one reaches 1 per μm to where all do, is 0.01 eV.", "Up to 13 eV, the mean ε₂, smoothed by 0.1 eV, has 5 peaks, of which the lowest in energy and the most prominent are 1.0 at 6.0 eV, 1.3 at 8.1 eV, 1.5 at 9.3 eV and 3.5 at 12.2 eV."]}, "run_times": {"this_property": ["HSE06 single point with band energies (70 atoms, 8 k-points, bands at 5 k-points): 76 s on 32 vCPUs (Intel Xeon).", "r²SCAN+rVV10 single point with independent-particle optics (70 atoms, 24 k-points, 12-point k-mesh for the optics, 291 bands, k·p interpolation between the k-points): 67 s on 16 vCPUs (Intel Xeon).", "r²SCAN+rVV10 single point with independent-particle optics (70 atoms, 24 k-points, 1 k-point for the optics, 106 empty bands): 56 s on 16 vCPUs (Intel Xeon).", "Together these used 73 vCPU-minutes."]}}